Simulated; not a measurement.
{"formula": "Cs3TbAc2Se6", "space_group": "C2/m", "property": "refractive index and optical absorption", "method": {"name": "r²SCAN+rVV10 by independent particles, moved to HSE06's gap, without excitons, local fields, phonons or spin–orbit coupling", "program": "our DFT code", "known_error": "We have no test with 4f electrons held in the core, and in our tests on 54 other crystals with direct gaps over 1.2 eV, it missed the refractive index measured below the gap by 3% on average."}, "notes": ["The 4f electrons of Tb are held in the core, so every transition from or to them is missing, and the real crystal can absorb light below these onsets.", "The onsets share the error of HSE06's gap. In our tests on six semiconductors with 4f electrons in the core, HSE06's gap was narrower than the measured one, mostly an edge of absorption, by 0.35 eV on average and by up to 0.6.", "Coordinates of k are in the reciprocal axes of the conventional cell.", "The remaining notes are on the crystal's structure and ground state.", "Tb is calculated as trivalent, with its 4f electrons held in the core, so their moment and levels are left out. Its PAW file is pslibrary's, regenerated with an added f projector that was set by agreement with VASP.", "The gap in r²SCAN+rVV10 is usually too narrow, but the 4f levels that are left out, above all Pr's and Tb's, can really lie inside a wide gap, and make the real one narrower still.", "With spin–orbit coupling a gap in r²SCAN+rVV10 is usually too narrow, so it needn't be nearer the real one than the gap without.", "The ground state's values with spin–orbit coupling are our DFT code's without it, plus the changes that VASP finds in r²SCAN, since our DFT code can't add it with our PAW files that hold 4f electrons in the core."], "caution": "Some of these results are doubtful; see the notes after them.", "structure": {"cell": {"a": 7.748, "b": 13.416, "c": 8.732, "beta": 107.22}, "sites": [["Cs", "2a", 0, 0, 0], ["Cs", "4g", 0, 0.33, 0], ["Tb", "2d", 0, 0.5, 0.5], ["Ac", "4h", 0, 0.1664, 0.5], ["Se", "4i", 0.2508, 0, 0.6957], ["Se", "8j", 0.222, 0.3427, 0.694]], "relaxed_in": "r²SCAN+rVV10", "starting_structure": "a calculated one from the Alexandria database"}, "values": {"refractive_index_at_long_wavelengths": 2.2, "electronic_permittivity": 4.83, "refractive_index_at_589_nm": 2.32, "refractive_index_at_589_nm_by_polarisation": {"perpendicular to the ab plane": 2.26, "along b": 2.35, "along a": 2.35}, "birefringence_at_long_wavelengths": 0.071, "birefringence_at_589_nm": 0.096, "abbe_number": 12, "onset_of_direct_absorption_at_1_per_μm_eV": 3.28, "onset_above_band_gap_eV": 0.28, "onset_of_direct_absorption_at_10_per_μm_eV": 3.47, "direct_absorption_at_589_nm_per_μm": 0, "efficiency_of_an_ideal_solar_cell_0.5_μm_thick_by_direct_absorption_percent": 2.2}, "ground_state": {"method": "r²SCAN+rVV10", "program": "our DFT code", "energy_above_hull_meV_per_atom": 13, "magnetic_order_without_4f_moments": "none"}, "notes_on_the_results": {"notes": ["Every transition is moved up by 0.52 eV, which makes the least direct gap 3.20 eV, as in HSE06. The band gap in HSE06 is 2.99 eV, and without phonons nothing is absorbed between the two.", "The transition across r²SCAN+rVV10's least direct gap, at a point near k = (0.52, 0.35, −0.48), is weak: its Kane energy 2|p|²/m is 0.03 eV, as a mean over polarisations. The first transition at that point whose mean Kane energy is 1 eV or more lies 0.12 eV higher.", "The polarisations' onsets lie close together: their spread, from where one reaches 1 per μm to where all do, is 0.04 eV.", "Up to 10 eV, the mean ε₂, smoothed by 0.1 eV, has peaks of 4.7 at 4.3 eV and 7.8 at 7.1 eV.", "Sunlight (AM1.5G) offers 1.9 mA/cm² above the band gap of 2.99 eV, of which a film 500 nm thick on a mirror, with no reflection at its front, absorbs 0.9 by direct transitions. With only the radiative loss of a perfect absorber with that gap, a film's efficiency would be 2.2%.", "Spin–orbit coupling, which is left out, narrows the least direct gap by an estimated 0.13 eV, and may move the onsets by as much.", "The remaining notes are on the crystal's structure and ground state.", "The ground state's band edges weren't searched for again with spin–orbit coupling, so its gap with that may be too wide."]}, "run_times": {"this_property": ["Our DFT code, HSE06 single point with band energies (12 atoms, 3×3×3 k-mesh, bands at 7 k-points): 6.7 min on 32 vCPUs (Intel Xeon).", "Our DFT code, r²SCAN+rVV10 single point with independent-particle optics, 2 runs (12 atoms, 45 k-points): 76 s (1 k-point for the optics, 59 empty bands) and 27 min (103 empty bands, k·p interpolation between the k-points) on 4 vCPUs (Intel Xeon).", "Together these used 5.4 vCPU-hours."]}}